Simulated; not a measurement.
{"layers_of": "SiCl", "formula": "SiCl", "series": "Only the coverage changes.", "face": "Ni(111)", "about": "Part of a network of reactions for the thermal atomic layer deposition of Ni on itself. The slab was cut from the crystal at rev-vdW-DF2's lattice (a = 3.497 Å), and is 6.1 Å thick, with its lowest 50% of atoms held. It's a magnet in rev-vdW-DF2, with up to 0.7 μB on an atom, and the learned potentials that proposed its structures take no spin. In rev-vdW-DF2's tests of this slab with Cl, CO and an adatom, a finer k-mesh than the energies' moved an energy of adsorption by up to 0.01 eV (0.8%), a wider cell (where the site was the same) by 0.007 eV (0.4%), and more held layers by 0.01 eV (0.6%), where the percentages are of those energies' mean size. r²SCAN+rVV10 makes the clean slab a stronger magnet than rev-vdW-DF2 does (0.81 μB an atom against 0.65), and can stand apart on it: counted from CH₄ and H₂, it puts a C atom 0.48 eV higher, against at most 0.13 on the pure metals without spin.", "method": "Plane-wave PAW DFT in our DFT code. rev-vdW-DF2 made the structures and vibrations, from starts that learned potentials proposed, and r²SCAN+rVV10, optB88-vdW and RPBE are single points on those structures. optB88-vdW is close kin to rev-vdW-DF2, so their agreement shows little. RPBE has no dispersion, so it binds large fragments too weakly, to the slab and to each other. A star marks what is adsorbed. Energies are electronic, with no zero-point energy unless they say so. PET-MAD ran with D3 dispersion. The slab is Ni64, with its lowest 32 atoms held, in a cell of 0.85 nm² by 25 Å, with a dipole correction. Its k-mesh is 2×2 shifted for structures and 3×3 shifted for energies, which are extrapolated from a Gaussian smearing of 0.2 eV. Each energy had a search for lower electronic states. rev-vdW-DF2's also tested for a magnet, and the other methods have spin only where it found one. Each layer is the lowest that was found with every copy whole and touching the slab, and with no atom of the slab over about 1.8 Å from its site. It has to repeat with the cell, so an order that doesn't fit is missed. Copies may not come within bonding distance, of about 1.25 single bonds, except by metal, Si or B atoms, or as bare P. Nothing here tests a layer against breaking up, or against a compound of the film.", "known_errors": ["Against 9 binding energies of H, O and small molecules on Ru, Rh and Ir, derived from measurements, the mean absolute error was 0.33 eV (29% of the mean size) in rev-vdW-DF2, 0.49 (43%) in r²SCAN+rVV10, 0.33 (29%) in optB88-vdW and 0.29 (25%) in RPBE. In rev-vdW-DF2, all of them were too strong. RPBE's error is mostly that of NH₃ and two alkanes, which it binds too weakly or not at all. In rev-vdW-DF2, 7 differences between them of over 0.2 eV (0.61 on average) were 25% off, and 100% had the right sign. So rev-vdW-DF2 missed our pass mark (0.2 eV and 25%, with differences under 50% off and 85% right in sign). Trends between faces are barely tested. No measured case had a halogen, a precursor or a large ligand, or was on Mo or a compound.", "Against the 7 densest layers seen in vacuum on Ru and Rh, the mean absolute error was 0.10 of a layer (17% of the mean size) in rev-vdW-DF2, 0.14 (23%) in r²SCAN+rVV10, 0.10 (17%) in optB88-vdW and 0.08 (14%) in RPBE. Ours end where one more molecule binds by under 30 kT, partly at assumed temperatures, and Cl's and Br's were 56% and 31% too dense in rev-vdW-DF2, though slow sticking may limit the measured ones. Against 2 measured falls of binding with coverage on Ru, the mean absolute error was 0.18 eV (41% of the mean size) in rev-vdW-DF2, 0.15 (34%) in r²SCAN+rVV10, 0.18 (40%) in optB88-vdW and 0.07 (16%) in RPBE. So rev-vdW-DF2 met our pass mark (20% in the layers, and 0.2 eV and 50% in the falls). No measured case was of a large ligand, or on Mo or a compound.", "For 42 random fragments and faces, a search twice as long from another seed differed by 0.010 eV a copy on average over 216 counts (4% of their mean change with coverage), and 0.24 at worst, where no atom of the slab had moved by over 0.8 Å. Where one had, it was 0.037 eV a copy on average over 69 counts (11% of their mean change with coverage), and 0.23 at worst.", "In 54 random cases with no spin in the narrower cells, VASP's r²SCAN+rVV10 gave the changes in a copy's mean energy with coverage within 0.011 eV of this program's on average (2.4% of their mean size), and 0.05 eV at worst."], "search": "At each count the learned potential PET-MAD began 48 to 96 relaxations, of ordered and random arrangements and of changes to the lowest. Another learned potential also ranked the lowest, with short anneals. DFT relaxed up to 4 of each count, and a lower one may exist.", "reaction": "SiH4(g) + HCl(g) → SiCl* + 2.5 H2(g)", "how_to_read": "A further copy's energy is the mean for those added since the row before. Structures have z from the clean slab's highest atom. Only the last listed copy vibrates, with everything else still, and it needn't be a typical one.", "clean_face_in_rev-vdW-DF2": {"sides_Å": [[9.89, 0.0], [-4.95, 8.57]], "repeats_of_its_smallest_cell": 16, "work_function_eV": 5.33, "highest_atoms_Å": "Ni 1.24 0.71 -2.00; Ni 0.00 2.85 -2.00; Ni -1.23 5.00 -2.00; Ni -2.47 7.14 -2.00; Ni 3.71 0.71 -2.00; Ni 2.48 2.85 -2.00; Ni 1.24 4.99 -2.00; Ni 0.00 7.14 -2.00; Ni 6.18 0.71 -2.00; Ni 4.95 2.85 -2.00; Ni 3.71 4.99 -2.00; Ni 2.48 7.14 -2.00; Ni 8.66 0.71 -2.00; Ni 7.42 2.85 -2.00; Ni 6.18 4.99 -2.00; Ni 4.95 7.14 -2.00; Ni 0.00 0.00 0.00; Ni -1.23 2.14 0.00; Ni -2.47 4.28 0.00; Ni -3.71 6.42 0.00; Ni 2.47 0.00 0.00; Ni 1.24 2.14 0.00; Ni 0.00 4.28 0.00; Ni -1.23 6.42 0.00; Ni 4.95 0.00 0.00; Ni 3.71 2.14 0.00; Ni 2.47 4.28 0.00; Ni 1.24 6.42 0.00; Ni 7.42 0.00 0.00; Ni 6.18 2.14 0.00; Ni 4.95 4.28 0.00; Ni 3.71 6.42 0.00"}, "layers": [{"copies": 1, "per_nm²": 1.2, "each_further_copy_eV": {"rev-vdW-DF2": -2.25, "r²SCAN+rVV10": -2.2, "optB88-vdW": -2.19, "RPBE": -1.66, "range": "0.59 eV, 28% of their mean size (0.06 eV without RPBE)", "signs": "agree"}, "in_rev-vdW-DF2": {"copies_by_their_bonds": {"Si to 3 Ni": 1}, "bonds_to_the_slab_Å": {"Si–Ni": "2.18"}, "mean_bader_charge_e": 0.5, "work_function_eV": 5.27, "moment_of_the_cell_μB": {"clean": 41.45, "with_it": 40.06}, "largest_move_of_a_slab_atom_Å": 0.07, "the_last_copy's_wavenumbers_cm-1": "52 53 201 203 218 603", "structure_Å": "Si -2.47 7.13 1.62; Cl -2.47 7.14 3.67"}}, {"copies": 3, "per_nm²": 3.5, "each_further_copy_eV": {"rev-vdW-DF2": -2.27, "r²SCAN+rVV10": -2.3, "optB88-vdW": -2.2, "RPBE": -1.59, "range": "0.71 eV, 34% of their mean size (0.10 eV without RPBE)", "signs": "agree"}, "mean_of_all_copies_eV": {"rev-vdW-DF2": -2.26, "r²SCAN+rVV10": -2.27, "optB88-vdW": -2.2, "RPBE": -1.62}, "in_rev-vdW-DF2": {"copies_by_their_bonds": {"Si to 3 Ni": 3}, "bonds_to_the_slab_Å": {"Si–Ni": "2.15 to 2.26"}, "to_the_nearest_other_copy_Å": "3.32 to 3.33", "mean_bader_charge_e": 0.52, "work_function_eV": 5.13, "moment_of_the_cell_μB": {"clean": 41.45, "with_it": 37.48}, "largest_move_of_a_slab_atom_Å": 0.21, "the_last_copy's_wavenumbers_cm-1": "56 73 168 224 242 598", "structure_Å": "Si 2.66 5.80 1.71; Cl 2.93 5.95 3.74; Si 2.46 2.48 1.64; Cl 2.44 2.25 3.68; Si -0.32 7.29 1.64; Cl -0.52 7.38 3.68"}}, {"copies": 4, "per_nm²": 4.7, "each_further_copy_eV": {"rev-vdW-DF2": -2.31, "r²SCAN+rVV10": -2.34, "optB88-vdW": -2.26, "RPBE": -1.5, "range": "0.84 eV, 40% of their mean size (0.08 eV without RPBE)", "signs": "agree"}, "mean_of_all_copies_eV": {"rev-vdW-DF2": -2.28, "r²SCAN+rVV10": -2.28, "optB88-vdW": -2.22, "RPBE": -1.59}, "in_rev-vdW-DF2": {"copies_by_their_bonds": {"Si to 4 Ni": 3, "Si to 3 Ni": 1}, "bonds_to_the_slab_Å": {"Si–Ni": "2.14 to 2.50"}, "to_the_nearest_other_copy_Å": "3.52 to 3.54", "mean_bader_charge_e": 0.49, "work_function_eV": 5.15, "moment_of_the_cell_μB": {"clean": 41.45, "with_it": 36.12}, "largest_move_of_a_slab_atom_Å": 0.48, "the_last_copy_is_bonded": "Si to 4 Ni", "the_last_copy's_wavenumbers_cm-1": "58 86 110 222 261 596", "structure_Å": "Si 4.31 7.50 1.64; Cl 4.30 7.51 3.69; Si 6.21 0.70 1.75; Cl 6.19 0.71 3.79; Si -1.85 7.49 1.64; Cl -1.81 7.51 3.69; Si 6.19 4.30 1.64; Cl 6.19 4.24 3.69"}}, {"copies": 5, "per_nm²": 5.9, "each_further_copy_eV": {"rev-vdW-DF2": -2.26, "r²SCAN+rVV10": -2.24, "optB88-vdW": -2.23, "RPBE": -1.53, "range": "0.73 eV, 35% of their mean size (0.03 eV without RPBE)", "signs": "agree"}, "mean_of_all_copies_eV": {"rev-vdW-DF2": -2.27, "r²SCAN+rVV10": -2.27, "optB88-vdW": -2.22, "RPBE": -1.58}, "in_rev-vdW-DF2": {"copies_by_their_bonds": {"Si to 4 Ni": 3, "Si to 3 Ni": 2}, "bonds_to_the_slab_Å": {"Si–Ni": "2.14 to 2.49"}, "to_the_nearest_other_copy_Å": "3.51 to 4.98", "mean_bader_charge_e": 0.49, "work_function_eV": 5.09, "moment_of_the_cell_μB": {"clean": 41.45, "with_it": 34.27}, "largest_move_of_a_slab_atom_Å": 0.5, "the_last_copy_is_bonded": "Si to 3 Ni", "the_last_copy's_wavenumbers_cm-1": "48 49 202 204 220 600", "structure_Å": "Si 4.29 7.52 1.64; Cl 4.29 7.52 3.70; Si 6.20 0.70 1.75; Cl 6.18 0.72 3.79; Si -1.85 7.49 1.65; Cl -1.82 7.51 3.70; Si 6.19 4.28 1.65; Cl 6.18 4.24 3.70; Si 1.25 3.56 1.66; Cl 1.25 3.56 3.71"}}, {"copies": 6, "per_nm²": 7.1, "each_further_copy_eV": {"rev-vdW-DF2": -2.17, "r²SCAN+rVV10": -2.16, "optB88-vdW": -2.11, "RPBE": -0.99, "range": "1.18 eV, 64% of their mean size (0.06 eV without RPBE)", "signs": "agree"}, "mean_of_all_copies_eV": {"rev-vdW-DF2": -2.26, "r²SCAN+rVV10": -2.26, "optB88-vdW": -2.2, "RPBE": -1.48}, "in_rev-vdW-DF2": {"copies_by_their_bonds": {"Si to 4 Ni": 6}, "bonds_to_the_slab_Å": {"Si–Ni": "2.14 to 2.47"}, "to_the_nearest_other_copy_Å": "3.40 to 3.41", "mean_bader_charge_e": 0.53, "work_function_eV": 5.12, "moment_of_the_cell_μB": {"clean": 41.45, "with_it": 31.88}, "largest_move_of_a_slab_atom_Å": 0.44, "the_last_copy's_wavenumbers_cm-1": "76 92 141 220 291 590", "structure_Å": "Si 4.16 7.56 1.63; Cl 4.01 7.34 3.66; Si 5.79 0.97 1.63; Cl 5.93 1.21 3.66; Si 0.05 6.22 1.63; Cl 0.31 6.20 3.66; Si 6.62 5.21 1.63; Cl 6.77 4.96 3.66; Si -0.01 2.38 1.63; Cl -0.30 2.37 3.66; Si 3.25 3.32 1.63; Cl 3.14 3.56 3.66"}}, {"copies": 7, "per_nm²": 8.3, "each_further_copy_eV": {"rev-vdW-DF2": -2.06, "r²SCAN+rVV10": -2.13, "optB88-vdW": -1.97, "RPBE": -1.02, "range": "1.11 eV, 62% of their mean size (0.16 eV without RPBE)", "signs": "agree"}, "mean_of_all_copies_eV": {"rev-vdW-DF2": -2.23, "r²SCAN+rVV10": -2.24, "optB88-vdW": -2.17, "RPBE": -1.41}, "in_rev-vdW-DF2": {"copies_by_their_bonds": {"Si to 4 Ni": 6, "Si to 3 Ni": 1}, "bonds_to_the_slab_Å": {"Si–Ni": "2.12 to 2.61"}, "to_the_nearest_other_copy_Å": "3.35 to 3.63", "mean_bader_charge_e": 0.53, "work_function_eV": 5.03, "moment_of_the_cell_μB": {"clean": 41.45, "with_it": 30.75}, "largest_move_of_a_slab_atom_Å": 0.48, "the_last_copy_is_bonded": "Si to 4 Ni", "the_last_copy's_wavenumbers_cm-1": "86 103 160 220 295 586", "structure_Å": "Si 4.38 7.34 1.68; Cl 4.13 7.08 3.70; Si 6.20 0.71 1.81; Cl 6.19 0.71 3.86; Si -2.05 7.49 1.69; Cl -2.11 7.86 3.70; Si 0.62 5.45 1.58; Cl 0.72 5.60 3.63; Si 6.30 4.41 1.68; Cl 6.64 4.30 3.70; Si -0.08 2.08 1.58; Cl -0.26 2.09 3.63; Si 3.19 3.15 1.59; Cl 3.26 2.98 3.63"}}, {"copies": 8, "per_nm²": 9.4, "each_further_copy_eV": {"rev-vdW-DF2": -0.87, "r²SCAN+rVV10": -1.06, "optB88-vdW": -0.6, "RPBE": 0.34, "range": "1.40 eV, 195% of their mean size (0.46 eV without RPBE)", "signs": "differ, but only by RPBE's"}, "mean_of_all_copies_eV": {"rev-vdW-DF2": -2.06, "r²SCAN+rVV10": -2.09, "optB88-vdW": -1.97, "RPBE": -1.19}, "in_rev-vdW-DF2": {"copies_by_their_bonds": {"Si to 3 Ni": 8}, "bonds_to_the_slab_Å": {"Si–Ni": "2.15 to 2.19"}, "to_the_nearest_other_copy_Å": "2.97", "mean_bader_charge_e": 0.5, "work_function_eV": 4.79, "moment_of_the_cell_μB": {"clean": 41.45, "with_it": 30.85}, "largest_move_of_a_slab_atom_Å": 0.09, "the_last_copy's_wavenumbers_cm-1": "123 145 212 221 239 588", "structure_Å": "Si -0.07 5.75 1.70; Cl -0.26 5.86 3.74; Si -3.78 7.89 1.70; Cl -3.97 8.00 3.74; Si 3.64 3.61 1.70; Cl 3.45 3.72 3.74; Si 3.83 0.64 1.69; Cl 4.06 0.51 3.72; Si 6.30 4.93 1.69; Cl 6.53 4.80 3.72; Si 0.12 2.79 1.69; Cl 0.35 2.65 3.72; Si 2.59 7.07 1.69; Cl 2.82 6.94 3.72; Si 7.35 1.47 1.70; Cl 7.16 1.58 3.74"}}, {"copies": 9, "per_nm²": 10.6, "each_further_copy_eV": {"rev-vdW-DF2": -0.52, "r²SCAN+rVV10": -0.41, "optB88-vdW": -0.33, "RPBE": 0.58, "range": "1.10 eV, 239% of their mean size (0.19 eV without RPBE)", "signs": "differ, but only by RPBE's"}, "mean_of_all_copies_eV": {"rev-vdW-DF2": -1.89, "r²SCAN+rVV10": -1.9, "optB88-vdW": -1.79, "RPBE": -1.0}, "in_rev-vdW-DF2": {"copies_by_their_bonds": {"Si to 3 Ni": 5, "Si to 4 Ni": 4}, "bonds_to_the_slab_Å": {"Si–Ni": "2.09 to 2.56"}, "to_the_nearest_other_copy_Å": "2.72 to 2.87", "contacts_of_bonding_length_between_copies": {"Si–Si": 7}, "mean_bader_charge_e": 0.46, "work_function_eV": 4.85, "moment_of_the_cell_μB": {"clean": 41.45, "with_it": 30.98}, "largest_move_of_a_slab_atom_Å": 0.46, "the_last_copy_is_bonded": "Si to 4 Ni", "the_last_copy's_wavenumbers_cm-1": "143 151 159 214 277 581", "structure_Å": "Si 3.75 4.98 1.95; Cl 3.82 4.85 4.00; Si 6.86 5.07 1.69; Cl 7.11 4.82 3.70; Si 2.35 7.31 1.79; Cl 2.15 7.65 3.81; Si 8.74 1.16 1.58; Cl 8.75 1.91 3.47; Si 0.49 5.15 1.70; Cl 0.44 4.83 3.72; Si -3.98 7.77 1.78; Cl -4.37 7.69 3.80; Si 5.18 1.96 1.67; Cl 5.47 2.00 3.69; Si -1.13 7.83 1.93; Cl -1.10 7.75 3.98; Si 2.33 2.25 1.70; Cl 2.15 2.05 3.73"}}, {"copies": 10, "per_nm²": 11.8, "each_further_copy_eV": {"rev-vdW-DF2": 3.43, "r²SCAN+rVV10": 3.52, "optB88-vdW": 3.76, "RPBE": 4.69, "range": "1.26 eV, 33% of their mean size (0.33 eV without RPBE)", "signs": "agree"}, "mean_of_all_copies_eV": {"rev-vdW-DF2": -1.36, "r²SCAN+rVV10": -1.36, "optB88-vdW": -1.23, "RPBE": -0.43}, "in_rev-vdW-DF2": {"copies_by_their_bonds": {"Si to 3 Ni": 7, "Si to 4 Ni": 3}, "bonds_to_the_slab_Å": {"Si–Ni": "2.10 to 2.65"}, "to_the_nearest_other_copy_Å": "2.44 to 2.66", "contacts_of_bonding_length_between_copies": {"Si–Si": 12}, "mean_bader_charge_e": 0.37, "work_function_eV": 5.05, "moment_of_the_cell_μB": {"clean": 41.45, "with_it": 31.74}, "largest_move_of_a_slab_atom_Å": 0.51, "the_last_copy_is_bonded": "Si to 4 Ni", "the_last_copy's_wavenumbers_cm-1": "149 161 189 215 303 528", "structure_Å": "Si -1.44 7.91 2.07; Cl -1.12 7.85 4.19; Si 1.43 3.47 1.92; Cl 1.22 3.59 3.98; Si 3.60 4.98 1.91; Cl 4.01 4.87 3.98; Si 1.22 0.71 1.83; Cl 1.17 0.75 3.89; Si 3.81 7.79 1.81; Cl 3.77 7.80 3.87; Si 4.75 2.19 1.55; Cl 3.83 2.10 3.36; Si -1.46 3.64 1.89; Cl -1.71 3.89 3.92; Si 6.38 5.23 1.57; Cl 6.48 6.29 3.32; Si 0.31 6.27 1.65; Cl 1.28 6.43 3.43; Si 7.04 1.15 1.80; Cl 6.64 1.27 3.84"}}, {"copies": 11, "per_nm²": 13.0, "each_further_copy_eV": {"rev-vdW-DF2": 2.36, "r²SCAN+rVV10": 2.58, "optB88-vdW": 2.76, "RPBE": 3.51, "range": "1.15 eV, 41% of their mean size (0.40 eV without RPBE)", "signs": "agree"}, "mean_of_all_copies_eV": {"rev-vdW-DF2": -1.02, "r²SCAN+rVV10": -1.0, "optB88-vdW": -0.87, "RPBE": -0.07}, "in_rev-vdW-DF2": {"copies_by_their_bonds": {"Si to 3 Ni": 8, "Si to 4 Ni": 2, "Si to 2 Ni": 1}, "bonds_to_the_slab_Å": {"Si–Ni": "2.15 to 2.80"}, "to_the_nearest_other_copy_Å": "2.24 to 2.56", "contacts_of_bonding_length_between_copies": {"Si–Si": 19, "Cl–Si": 3}, "mean_bader_charge_e": 0.28, "work_function_eV": 5.2, "moment_of_the_cell_μB": {"clean": 41.45, "with_it": 33.39}, "largest_move_of_a_slab_atom_Å": 0.56, "the_last_copy_is_bonded": "Si to 4 Ni", "the_last_copy's_wavenumbers_cm-1": "199 217 226 266 325 455", "structure_Å": "Si -1.50 7.65 1.95; Cl -1.28 7.78 4.03; Si 1.04 5.20 1.79; Cl 1.30 6.52 3.53; Si 3.79 5.26 1.90; Cl 3.95 4.89 4.04; Si -1.28 5.10 1.96; Cl -1.50 4.81 4.14; Si 1.18 0.60 1.90; Cl 1.26 0.78 4.04; Si 2.34 2.73 1.83; Cl 1.25 3.66 3.56; Si 6.16 4.42 1.98; Cl 6.20 6.38 3.01; Si 6.21 -0.08 2.39; Cl 6.20 0.84 4.37; Si 3.89 7.75 1.97; Cl 3.81 7.84 4.08; Si 7.49 2.21 1.58; Cl 8.67 2.12 3.22; Si 5.10 2.15 1.66; Cl 3.81 2.12 3.41"}}], "denser_layers": "The search stopped once further copies bound over 3.5 eV more weakly than a lone one on PET-MAD. Beyond 9 in the cell further copies bind over 3.5 eV more weakly than a lone one in rev-vdW-DF2, so those rows are forced packings. A real layer may saturate well before that.", "unevenness": "In rev-vdW-DF2 these counts lie above patches of a thinner and a denser layer: 10 (0.53 eV a cell). Either the copies gather into islands, or the cell or the search missed a lower arrangement.", "lower_structures": ["In rev-vdW-DF2, with 11 in the cell, a start in which a copy broke up ended 10.66 eV a cell lower, so that layer is at best metastable."], "whether_the_methods_agree_on_further_copies": {"margin_eV": 0.05, "on_each_member's_sign": {"agree": 8, "disagree": 2}, "on_each_pair's_order": {"agree": 37, "disagree": 3, "too_close_to_tell": 5}}, "run_times": ["a search for a fragment's layers with the learned potential PET-MAD (86 atoms): 3,166 s on 16 vCPUs (AMD EPYC).", "anneals by molecular dynamics, and relaxations with a learned potential, and not DFT, 10 runs (66 to 86 atoms): 89 to 161 s each on one shared H100.", "relaxations with a learned potential, and not DFT, 10 runs (66 to 86 atoms): 1 to 3 s each on one shared H100.", "rev-vdW-DF2 relaxation of a slab in our DFT code, 38 runs (64 to 86 atoms): 78 to 1,413 s each on 16 vCPUs (AMD EPYC, Intel Xeon).", "rev-vdW-DF2 single point on a slab in our DFT code, with a search for lower electronic states, 12 runs (64 to 86 atoms): 123 to 383 s each on 16 vCPUs (AMD EPYC, Intel Xeon).", "r²SCAN+rVV10 single point on a slab in our DFT code, with a search for lower electronic states, 11 runs (64 to 86 atoms): 445 to 2,576 s each on 16 vCPUs (AMD EPYC, Intel Xeon).", "optB88-vdW single point on a slab in our DFT code, with a search for lower electronic states, 11 runs (64 to 86 atoms): 182 to 777 s each on 16 vCPUs (AMD EPYC, Intel Xeon).", "RPBE single point on a slab in our DFT code, with a search for lower electronic states, 11 runs (64 to 86 atoms): 129 to 485 s each on 16 vCPUs (AMD EPYC, Intel Xeon).", "rev-vdW-DF2 force constants of an adsorbate by finite differences in our DFT code, 10 runs (66 to 86 atoms): 238 to 896 s each on 16 vCPUs (AMD EPYC, Intel Xeon)."]}